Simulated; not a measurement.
{"series": "The ions of M(CO)2(CNMe), in the gas", "what_changes": "the central atom, M", "about": "These values are gathered from the members' own records, and the series may have further members that aren't given here. A pair of members is compared in the methods that have both. The methods disagree on it if two put it in opposite orders, each by more than any stated margin, and it's otherwise too close to tell if one is within that margin. Signs are counted likewise. A percentage is null where the mean size is within the margin. Agreement between methods doesn't show that they're right.", "quantities": [{"quantity": "the vertical ionisation energy, in eV", "methods_and_checks": ["Single points in PySCF, in a triple-zeta basis with diffuse functions (quadruple zeta for CCSD(T)), on ωB97X-D3(BJ) structures, with a shared spin–orbit shift and, unless the value is vertical, zero-point energy. A member may never have been made. The check that follows covers only the members that are marked as within it. On 24 measured vertical ionisation energies of transition metals' compounds (d⁰ and d¹⁰ halides and oxides, metallocenes and two carbonyls), ωB97M-V is off by a mean of 0.22 eV (2.3%), which passes the limit of 5% that was set beforehand, as do its trends."], "members": [{"member": "Mo(CO)2(CNMe)", "note": "It's within the check.", "ωB97M-V": 6.88, "PBE0-D3(BJ)": 7.07, "r²SCAN-D4": 7.1, "B2GP-PLYP-D3(BJ)": 7.24, "CCSD(T)": 7.11}, {"member": "Ru(CO)2(CNMe)", "ωB97M-V": 6.44, "PBE0-D3(BJ)": 6.56, "r²SCAN-D4": 6.66, "B2GP-PLYP-D3(BJ)": 6.9, "CCSD(T)": 6.72}, {"member": "Ni(CO)2(CNMe)", "note": "ωB97M-V is 0.59 eV from CCSD(T) for this value, so the main value is unsure. CCSD(T) is unsure, since its triples move it by 0.98 eV for this value. Its own record has more doubts.", "ωB97M-V": 7.12, "PBE0-D3(BJ)": 7.29, "r²SCAN-D4": 7.8, "CCSD(T)": 7.72}, {"member": "Pt(CO)2(CNMe)", "ωB97M-V": 8.18, "PBE0-D3(BJ)": 8.27, "r²SCAN-D4": 8.29, "B2GP-PLYP-D3(BJ)": 8.41, "CCSD(T)": 8.24}]}, {"quantity": "the adiabatic ionisation energy, in eV", "methods_and_checks": ["Single points in PySCF, in a triple-zeta basis with diffuse functions (quadruple zeta for CCSD(T)), on ωB97X-D3(BJ) structures, with a shared spin–orbit shift and, unless the value is vertical, zero-point energy. A member may never have been made. Each ion has the lowest form that any start reached. Other isomers weren't searched for, and may lie lower. The check that follows covers only the members that are marked as within it. On 23 measured adiabatic ionisation energies of transition metals' compounds (small oxides, carbonyls, Cp compounds and three monofluorides), ωB97M-V is off by a mean of 0.22 eV (2.9%), which passes the limit of 5% that was set beforehand, as do its trends."], "members": [{"member": "Mo(CO)2(CNMe)", "note": "ωB97M-V is 0.37 eV from CCSD(T) for this value, so the main value is unsure. The quartet of Mo(CO)2(CNMe)⁺ lies too close to its doublet to be sure of its spin.", "ωB97M-V": 6.58, "PBE0-D3(BJ)": 6.92, "r²SCAN-D4": 7.04, "B2GP-PLYP-D3(BJ)": 7.1, "CCSD(T)": 6.94}, {"member": "Ru(CO)2(CNMe)", "note": "ωB97M-V is 0.39 eV from CCSD(T) for this value, so the main value is unsure.", "ωB97M-V": 6.24, "PBE0-D3(BJ)": 6.47, "r²SCAN-D4": 6.63, "B2GP-PLYP-D3(BJ)": 6.85, "CCSD(T)": 6.63}, {"member": "Ni(CO)2(CNMe)", "note": "ωB97M-V is 0.63 eV from CCSD(T) for this value, so the main value is unsure. CCSD(T) is unsure, since its triples move it by 1.14 eV for this value. Its own record has more doubts.", "ωB97M-V": 6.52, "PBE0-D3(BJ)": 6.77, "r²SCAN-D4": 7.52, "B2GP-PLYP-D3(BJ)": 8.51, "CCSD(T)": 7.15}, {"member": "Pt(CO)2(CNMe)", "ωB97M-V": 7.32, "PBE0-D3(BJ)": 7.47, "r²SCAN-D4": 7.59, "B2GP-PLYP-D3(BJ)": 7.58, "CCSD(T)": 7.39}], "agreement": {"margin": 0.05, "all methods": {"on_each_member's_sign": {"agree": 4, "disagree": 0}, "on_each_pair's_order": {"agree": 4, "disagree": 2}}, "PBE0-D3(BJ) against ωB97M-V": {"on_each_member's_sign": {"agree": 4, "disagree": 0}, "on_each_pair's_order": {"agree": 6, "disagree": 0}, "mean_difference": 0.242, "mean_absolute_difference_as_percent_of_the_mean_size": 3.6, "mean_absolute_difference_in_changes_between_members_as_percent_of_their_mean_size": 17.9}, "r²SCAN-D4 against ωB97M-V": {"on_each_member's_sign": {"agree": 4, "disagree": 0}, "on_each_pair's_order": {"agree": 5, "disagree": 1}, "mean_difference": 0.53, "mean_absolute_difference_as_percent_of_the_mean_size": 8.0, "mean_absolute_difference_in_changes_between_members_as_percent_of_their_mean_size": 68.5}, "B2GP-PLYP-D3(BJ) against ωB97M-V": {"on_each_member's_sign": {"agree": 4, "disagree": 0}, "on_each_pair's_order": {"agree": 4, "disagree": 2}, "mean_difference": 0.845, "mean_absolute_difference_as_percent_of_the_mean_size": 12.7, "mean_absolute_difference_in_changes_between_members_as_percent_of_their_mean_size": 160.0}, "CCSD(T) against ωB97M-V": {"on_each_member's_sign": {"agree": 4, "disagree": 0}, "on_each_pair's_order": {"agree": 5, "disagree": 1}, "mean_difference": 0.363, "mean_absolute_difference_as_percent_of_the_mean_size": 5.4, "mean_absolute_difference_in_changes_between_members_as_percent_of_their_mean_size": 51.8}}}, {"quantity": "the adiabatic electron affinity, in eV", "methods_and_checks": ["Single points in PySCF, in a triple-zeta basis with diffuse functions (quadruple zeta for CCSD(T)), on ωB97X-D3(BJ) structures, with a shared spin–orbit shift and, unless the value is vertical, zero-point energy. A member may never have been made. Each ion has the lowest form that any start reached. Other isomers weren't searched for, and may lie lower. The check that follows covers only the members that are marked as within it. On 36 measured adiabatic electron affinities of transition metals' compounds (mostly oxides and carbonyls, with only two halides), ωB97M-V is off by a mean of 0.20 eV (9.8%), which passes the limit of 12% that was set beforehand, as do its trends."], "members": [{"member": "Mo(CO)2(CNMe)", "ωB97M-V": 0.78, "PBE0-D3(BJ)": 0.98, "r²SCAN-D4": 1.09, "B2GP-PLYP-D3(BJ)": 1.06, "CCSD(T)": 1.1}, {"member": "Ru(CO)2(CNMe)", "ωB97M-V": 0.98, "PBE0-D3(BJ)": 1.27, "r²SCAN-D4": 1.55, "B2GP-PLYP-D3(BJ)": 1.3, "CCSD(T)": 1.22}, {"member": "Ni(CO)2(CNMe)", "ωB97M-V": 0.4, "PBE0-D3(BJ)": 0.68, "r²SCAN-D4": 0.97, "B2GP-PLYP-D3(BJ)": 0.52, "CCSD(T)": 0.57}, {"member": "Pt(CO)2(CNMe)", "ωB97M-V": 0.62, "PBE0-D3(BJ)": 0.91, "r²SCAN-D4": 1.13, "B2GP-PLYP-D3(BJ)": 0.81, "CCSD(T)": 0.76}], "agreement": {"margin": 0.05, "all methods": {"on_each_member's_sign": {"agree": 4, "disagree": 0}, "on_each_pair's_order": {"agree": 5, "disagree": 0, "too_close_to_tell": 1}}, "PBE0-D3(BJ) against ωB97M-V": {"on_each_member's_sign": {"agree": 4, "disagree": 0}, "on_each_pair's_order": {"agree": 6, "disagree": 0}, "mean_difference": 0.265, "mean_absolute_difference_as_percent_of_the_mean_size": 38.1, "mean_absolute_difference_in_changes_between_members_as_percent_of_their_mean_size": 14.7}, "r²SCAN-D4 against ωB97M-V": {"on_each_member's_sign": {"agree": 4, "disagree": 0}, "on_each_pair's_order": {"agree": 5, "disagree": 0, "too_close_to_tell": 1}, "mean_difference": 0.49, "mean_absolute_difference_as_percent_of_the_mean_size": 70.5, "mean_absolute_difference_in_changes_between_members_as_percent_of_their_mean_size": 44.2}, "B2GP-PLYP-D3(BJ) against ωB97M-V": {"on_each_member's_sign": {"agree": 4, "disagree": 0}, "on_each_pair's_order": {"agree": 6, "disagree": 0}, "mean_difference": 0.228, "mean_absolute_difference_as_percent_of_the_mean_size": 32.7, "mean_absolute_difference_in_changes_between_members_as_percent_of_their_mean_size": 36.3}, "CCSD(T) against ωB97M-V": {"on_each_member's_sign": {"agree": 4, "disagree": 0}, "on_each_pair's_order": {"agree": 6, "disagree": 0}, "mean_difference": 0.217, "mean_absolute_difference_as_percent_of_the_mean_size": 31.3, "mean_absolute_difference_in_changes_between_members_as_percent_of_their_mean_size": 32.1}}}, {"quantity": "the peak of the total cross section for ionisation by electrons, in Å²", "methods_and_checks": ["The binary-encounter-Bethe (BEB) model, on PySCF's Hartree–Fock orbitals with its threshold moved to DFT's ionisation energy, or on G₀W₀'s levels from ωB97X-D3(BJ). Both have core potentials beyond Ne. On 1 measured peak cross section of a transition metal's compound, BEB on Hartree–Fock's levels is off by 0.30 Å² (2.0%), but that is too few to judge."], "members": [{"member": "Mo(CO)2(CNMe)", "BEB on Hartree–Fock's levels": 18.6, "BEB on G₀W₀'s levels": 21.4}, {"member": "Ru(CO)2(CNMe)", "BEB on Hartree–Fock's levels": 18.0, "BEB on G₀W₀'s levels": 21.1}, {"member": "Ni(CO)2(CNMe)", "BEB on Hartree–Fock's levels": 14.4, "BEB on G₀W₀'s levels": 17.5}, {"member": "Pt(CO)2(CNMe)", "BEB on Hartree–Fock's levels": 17.6, "BEB on G₀W₀'s levels": 20.4}], "agreement": {"BEB on G₀W₀'s levels against BEB on Hartree–Fock's levels": {"on_each_member's_sign": {"agree": 4, "disagree": 0}, "on_each_pair's_order": {"agree": 6, "disagree": 0}, "mean_difference": 2.95, "mean_absolute_difference_as_percent_of_the_mean_size": 17.2, "mean_absolute_difference_in_changes_between_members_as_percent_of_their_mean_size": 9.2}}}, {"quantity": "the mean static electronic polarisability, in Å³", "methods_and_checks": ["ωB97M-V without its VV10 term, in PySCF, with all electrons in x2c-TZVPPall and diffuse functions. The polarisability is the electronic part alone, from the dipole in small static fields. The check that follows covers only the members that are marked as within it. On 16 measured polarisabilities (of hydrides, halides, three metallocenes and OsO4), ωB97M-V is off by a mean of 0.31 Å³ (3.6%), which passes the limit of 6% that was set beforehand, as do its trends."], "members": [{"member": "Mo(CO)2(CNMe)", "ωB97M-V": 16.7}, {"member": "Ru(CO)2(CNMe)", "ωB97M-V": 17.1}, {"member": "Ni(CO)2(CNMe)", "ωB97M-V": 14.4}, {"member": "Pt(CO)2(CNMe)", "ωB97M-V": 15.5}]}]}